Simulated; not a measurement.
{"formula": "C16H22O2", "space_group": "P-1", "property": "electric field gradients and quadrupole couplings", "method": {"name": "r²SCAN+rVV10", "program": "dft", "known_error": "In our tests on 74 crystals, 83 quadrupole couplings of various elements lay typically 10% from the measured ones, and within 25% four times in five, though small ones can be far off."}, "notes": ["The gradients are for atoms at rest. Vzz is the tensor's principal value of largest size. A coupling is the size of eQVzz/h, for the isotope's tabulated quadrupole moment Q (Stone, IAEA, INDC(NDS)-0833, 2021). A site's number counts its element's sites in the structure's order.", "Our tests had no ²H. Where water or a CH₃, NH₃ or NH₄ group turns, a measured coupling is an average, and can be far smaller.", "The remaining notes are on the crystal's structure and ground state.", "In a crystal of molecules, the gap in r²SCAN+rVV10 was typically 35 to 45% narrower than by G₀W₀ in our tests."], "caution": "Some of these results are doubtful; see the notes after them.", "structure": {"cell": {"a": 7.568, "b": 8.437, "c": 10.444, "alpha": 86.79, "beta": 85.58, "gamma": 82.63}, "sites": [["C", "2i", 0.0012, 0.2469, 0.3135], ["C", "2i", 0.0285, 0.1325, 0.4289], ["C", "2i", 0.0913, 0.9678, 0.6057], ["C", "2i", 0.1263, 0.109, 0.5376], ["C", "2i", 0.1417, 0.8607, 0.7239], ["C", "2i", 0.1515, 0.5899, 0.0971], ["C", "2i", 0.2454, 0.2243, 0.5759], ["C", "2i", 0.2649, 0.7237, 0.1336], ["C", "2i", 0.2833, 0.7338, 0.277], ["C", "2i", 0.2985, 0.2269, 0.96], ["C", "2i", 0.329, 0.7709, 0.72], ["C", "2i", 0.3258, 0.5049, 0.0395], ["C", "2i", 0.3604, 0.5791, 0.3447], ["C", "2i", 0.3977, 0.3643, 0.9805], ["C", "2i", 0.4225, 0.6307, 0.0586], ["C", "2i", 0.4768, 0.8749, 0.7282], ["H", "2i", -0.0086, 1.0001, 0.8495], ["H", "2i", 0.0515, 0.6288, 0.6675], ["H", "2i", 0.058, 0.6357, 0.0252], ["H", "2i", 0.1156, 0.2459, 0.2429], ["H", "2i", 0.0791, 0.5301, 0.1764], ["H", "2i", 0.176, 0.3464, 0.5734], ["H", "2i", 0.151, 0.7758, 0.3211], ["H", "2i", 0.1869, 0.8839, -0.0035], ["H", "2i", 0.1977, 0.2095, 0.0382], ["H", "2i", 0.2884, 0.1948, 0.6725], ["H", "2i", 0.2286, 0.2447, 0.8715], ["H", "2i", 0.2856, 0.48, 0.3296], ["H", "2i", 0.3326, 0.6801, 0.7995], ["H", "2i", 0.3649, 0.2255, 0.5101], ["H", "2i", 0.35, 0.7065, 0.6309], ["H", "2i", 0.367, 0.8281, 0.2882], ["H", "2i", 0.3892, 0.116, 0.9532], ["H", "2i", 0.357, 0.5929, 0.4482], ["H", "2i", 0.4574, 0.9428, 0.8151], ["H", "2i", 0.3939, 0.1987, 0.2694], ["H", "2i", 0.4838, 0.9594, 0.6453], ["H", "2i", 0.4989, 0.5443, 0.3101], ["O", "2i", 0.1074, 0.9322, 0.8442], ["O", "2i", 0.207, 0.8824, 0.0884]], "relaxed_in": "r²SCAN+rVV10", "starting_structure": "a measured one from the Crystallography Open Database"}, "values": {"sites": {"C1": {"Vzz_1e21_V_per_m2": -0.47, "asymmetry": 0.4}, "C2": {"Vzz_1e21_V_per_m2": 2.41, "asymmetry": 0.63}, "C3": {"Vzz_1e21_V_per_m2": 2.33, "asymmetry": 0.52}, "C4": {"Vzz_1e21_V_per_m2": 2.46, "asymmetry": 0.28}, "C5": {"Vzz_1e21_V_per_m2": 3.14, "asymmetry": 0.41}, "C6": {"Vzz_1e21_V_per_m2": -0.63, "asymmetry": 0.68}, "C7": {"Vzz_1e21_V_per_m2": 0.65, "asymmetry": 0.63}, "C8": {"Vzz_1e21_V_per_m2": 3.13, "asymmetry": 0.36}, "C9": {"Vzz_1e21_V_per_m2": -0.66, "asymmetry": 0.65}, "C10": {"Vzz_1e21_V_per_m2": 0.61, "asymmetry": 0.57}, "C11": {"Vzz_1e21_V_per_m2": 0.48, "asymmetry": 0.98}, "C12": {"Vzz_1e21_V_per_m2": 2.41, "asymmetry": 0.66}, "C13": {"Vzz_1e21_V_per_m2": 0.45, "asymmetry": 0.44}, "C14": {"Vzz_1e21_V_per_m2": 2.56, "asymmetry": 0.19}, "C15": {"Vzz_1e21_V_per_m2": 2.32, "asymmetry": 0.51}, "C16": {"Vzz_1e21_V_per_m2": 0.53, "asymmetry": 0.46}, "H1": {"Vzz_1e21_V_per_m2": 3.23, "asymmetry": 0.16, "isotope": "2H", "quadrupole_coupling_size_MHz": 0.223, "highest_NQR_line_MHz": 0.177}, "H2": {"Vzz_1e21_V_per_m2": 2.76, "asymmetry": 0.01, "isotope": "2H", "quadrupole_coupling_size_MHz": 0.191, "highest_NQR_line_MHz": 0.144}, "H3": {"Vzz_1e21_V_per_m2": 2.78, "asymmetry": 0.01, "isotope": "2H", "quadrupole_coupling_size_MHz": 0.192, "highest_NQR_line_MHz": 0.145}, "H4": {"Vzz_1e21_V_per_m2": 2.79, "asymmetry": 0.01, "isotope": "2H", "quadrupole_coupling_size_MHz": 0.193, "highest_NQR_line_MHz": 0.145}, "H5": {"Vzz_1e21_V_per_m2": 2.8, "asymmetry": 0.0, "isotope": "2H", "quadrupole_coupling_size_MHz": 0.193, "highest_NQR_line_MHz": 0.145}, "H6": {"Vzz_1e21_V_per_m2": 2.8, "asymmetry": 0.03, "isotope": "2H", "quadrupole_coupling_size_MHz": 0.193, "highest_NQR_line_MHz": 0.146}, "H7": {"Vzz_1e21_V_per_m2": 2.72, "asymmetry": 0.03, "isotope": "2H", "quadrupole_coupling_size_MHz": 0.188, "highest_NQR_line_MHz": 0.142}, "H8": {"Vzz_1e21_V_per_m2": 3.29, "asymmetry": 0.16, "isotope": "2H", "quadrupole_coupling_size_MHz": 0.228, "highest_NQR_line_MHz": 0.18}, "H9": {"Vzz_1e21_V_per_m2": 2.83, "asymmetry": 0.03, "isotope": "2H", "quadrupole_coupling_size_MHz": 0.195, "highest_NQR_line_MHz": 0.148}, "H10": {"Vzz_1e21_V_per_m2": 2.83, "asymmetry": 0.02, "isotope": "2H", "quadrupole_coupling_size_MHz": 0.195, "highest_NQR_line_MHz": 0.148}, "H11": {"Vzz_1e21_V_per_m2": 2.81, "asymmetry": 0.01, "isotope": "2H", "quadrupole_coupling_size_MHz": 0.194, "highest_NQR_line_MHz": 0.146}, "H12": {"Vzz_1e21_V_per_m2": 2.81, "asymmetry": 0.03, "isotope": "2H", "quadrupole_coupling_size_MHz": 0.194, "highest_NQR_line_MHz": 0.147}, "H13": {"Vzz_1e21_V_per_m2": 2.66, "asymmetry": 0.02, "isotope": "2H", "quadrupole_coupling_size_MHz": 0.184, "highest_NQR_line_MHz": 0.139}, "H14": {"Vzz_1e21_V_per_m2": 2.79, "asymmetry": 0.02, "isotope": "2H", "quadrupole_coupling_size_MHz": 0.193, "highest_NQR_line_MHz": 0.146}, "H15": {"Vzz_1e21_V_per_m2": 2.77, "asymmetry": 0.03, "isotope": "2H", "quadrupole_coupling_size_MHz": 0.191, "highest_NQR_line_MHz": 0.145}, "H16": {"Vzz_1e21_V_per_m2": 2.74, "asymmetry": 0.02, "isotope": "2H", "quadrupole_coupling_size_MHz": 0.189, "highest_NQR_line_MHz": 0.143}, "H17": {"Vzz_1e21_V_per_m2": 2.84, "asymmetry": 0.03, "isotope": "2H", "quadrupole_coupling_size_MHz": 0.196, "highest_NQR_line_MHz": 0.149}, "H18": {"Vzz_1e21_V_per_m2": 2.85, "asymmetry": 0.02, "isotope": "2H", "quadrupole_coupling_size_MHz": 0.197, "highest_NQR_line_MHz": 0.149}, "H19": {"Vzz_1e21_V_per_m2": 2.85, "asymmetry": 0.02, "isotope": "2H", "quadrupole_coupling_size_MHz": 0.197, "highest_NQR_line_MHz": 0.149}, "H20": {"Vzz_1e21_V_per_m2": 2.86, "asymmetry": 0.02, "isotope": "2H", "quadrupole_coupling_size_MHz": 0.198, "highest_NQR_line_MHz": 0.149}, "H21": {"Vzz_1e21_V_per_m2": 2.81, "asymmetry": 0.02, "isotope": "2H", "quadrupole_coupling_size_MHz": 0.194, "highest_NQR_line_MHz": 0.146}, "H22": {"Vzz_1e21_V_per_m2": 2.82, "asymmetry": 0.03, "isotope": "2H", "quadrupole_coupling_size_MHz": 0.195, "highest_NQR_line_MHz": 0.148}, "O1": {"Vzz_1e21_V_per_m2": -15.8, "asymmetry": 0.95, "Vzz_axis": "at 89° to the line to its nearest atom, an H", "isotope": "17O", "quadrupole_coupling_size_MHz": 9.8, "highest_NQR_line_MHz": 2.62}, "O2": {"Vzz_1e21_V_per_m2": -15.2, "asymmetry": 0.97, "Vzz_axis": "at 87° to the line to its nearest atom, an H", "isotope": "17O", "quadrupole_coupling_size_MHz": 9.44, "highest_NQR_line_MHz": 2.51}}}, "ground_state": {"method": "r²SCAN+rVV10", "program": "dft", "energy_above_hull_meV_per_atom": 155, "magnetic_order": "none"}, "notes_on_the_results": {"notes": ["By Löwdin's projections, O1's p orbital along the axis of Vzz holds 1.91 electrons, and the two across it 1.50 each on average; O2's p orbital along the axis of Vzz holds 1.90 electrons, and the two across it 1.50 each on average. These counts move charge from anions to cations, so they compare only between sites with like neighbours, and to about 0.03 electron. In our tests such counts followed large changes of a gradient, but not always those of about 10%.", "Where the asymmetry is near 1, Vzz's sign and axis say little.", "The remaining notes are on the crystal's structure and ground state.", "Its volume ends 6% smaller than in the measured structure from which it began. The calculation leaves out thermal and zero-point expansion."]}, "run_times": {"this_property": ["r²SCAN+rVV10 single point with electric field gradients (80 atoms, 60 k-points): 38 s on 16 vCPUs (Intel Xeon).", "r²SCAN+rVV10 single point (80 atoms, 60 k-points): 53 s on 16 vCPUs (Intel Xeon).", "Together these used 24 vCPU-minutes."]}}